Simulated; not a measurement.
{"title": "Selective deposition: binding and first reactions of BCl₃ [boron trichloride] on Si(110), with one H on each top Si atom", "notation": "A star marks what is bound to the surface.", "series": [{"series": "Selective deposition: BCl₃ [boron trichloride] on each surface", "what_changes": "the surface"}, {"series": "Selective deposition: each precursor on Si(110), with one H on each top Si atom", "what_changes": "the precursor"}], "method": {"slab": "The slab was cut from the bulk crystal, with 5 atomic layers and an H-capped back. The lowest layer and its H are held. For this record DFT relaxed all but the 24 held atoms of the slab's 84 (Si₆₀H₂₄), in a periodic cell of 11.53 by 10.87 Å at 90° (1.25 nm²) that is 27.5 Å high.", "dft": "Plane-wave PAW DFT in our DFT code, with a cutoff of 510 eV (around which the plane waves fade out), a 2×2 mesh of k-points shifted from Γ by 0.5 and 0.5 of a step, Gaussian smearing of 0.01 eV and a dipole correction. Each gas is one molecule in a box, at the same cutoff. Structures were converged on r²SCAN+rVV10's own forces, to 0.03 eV/Å unless a doubt says otherwise, by our optimiser, in which a learned potential only chooses the next point. Each energy is then a single point with a search for lower electronic states, magnetic ones included. The values in HSE06-D3(BJ), optB88-vdW, rev-vdW-DF2 and ωB97M-V are such single points on r²SCAN+rVV10's structures, and not those methods' own minima or saddles. VASP 6.6.1 repeated r²SCAN+rVV10's single points, with its own PAW datasets and a cutoff of 600 eV.", "search_for_poses": "Poses of the whole molecule were proposed by the learned potential PET-MAD-S 1.6.0 and another learned potential, from 208 starts and by brief heating. DFT relaxed 6 of the lowest. The bound state is the lowest that stayed whole, of those and of the reactions' own starts, and a lower one may exist.", "search_for_reactions": "The sorts of reaction were chosen by rule, from the molecule's groups and the face's sites. Each was searched with the potential PET-MAD (PET-MAD-S 1.6, learned from r²SCAN without spin), with D3(BJ) added, from many docked starts at a few sites of each kind and from the lowest poses, by climbing from half-made bonds and by driving them. A second search with a learned potential proposed further paths. DFT followed the likeliest paths of the likeliest sorts, going by their tops and by how firmly their products are held. A product is its own path's, and a lower one may lie at another site. A saddle has a negative curvature in DFT, and was followed down on both sides. No barrier was searched for between the gas, the bound state and a path's own start. A lower path, or another reaction altogether, may exist.", "warnings": "The optimiser's points go through the program's interface for dynamics, which can warn of a trajectory's energy whenever the search jumps to an unrelated structure. A real change of electronic state at a given structure shows against its single point, and is then listed as a doubt.", "states": "All of these are r²SCAN+rVV10's, unless a key names another method. An atom's number is its place in the cell, and a bonded neighbour is any atom within about 1.3 times the sum of the covalent radii, which at a saddle can be a mere contact. Energies count from the surface before the step, with any arriving gas far away. An imaginary wavenumber is from DFT's curvature along a direction that the optimiser's model gave, so its size is a lower limit. Bader's charges are left out where their basins were doubtful, and on a slab with covalent bonds between like atoms, where their signs can mislead. Löwdin's are on another scale, and are too positive by the electrons that their orbitals miss, as their mean shows. A slab's gap and edges are those of the whole thin slab at its k-points, surface states and underside included, so they aren't the material's own. Those points omit Γ, so they can overstate even the slab's gap, and serve only to compare states. Where a molecule has no bound empty level, its LUMO is a state of its box. The dipole is the whole cell's, and is positive where its positive end is on top. Lists of vibrations hold the other atoms still, and so can give a smaller imaginary one. Positions are those of the molecule and the atoms that hold it, with the vacuum along +z."}, "known_errors": ["This method's transition states missed our check against measurements: r²SCAN+rVV10 put 18 of 19, mostly of small molecules on silicon and metals, lower against the gas than experiments do, and was off by 0.38 eV on average (76% of their mean size, or 3.7 decades in a rate at 250 °C), and rev-vdW-DF2 by 0.30 eV (59%). A second check judged r²SCAN+rVV10's mean errors by pass marks that we fixed beforehand. Its measurements are mostly of small molecules, and its desorptions mostly of weakly bound ones, near 200 K. The 55 free-energy barriers to desorption from metals were 22% off, mostly too high, which passes, but is no better than guessing one value for all (rev-vdW-DF2 was 30% off, mostly too low, and misses). Without Au and Ag r²SCAN+rVV10's error is 32%, which would miss. The 31 on bare oxides and graphite were 18% off, which passes (rev-vdW-DF2 was 29% off, and misses). The 20 prefactors of desorption were 1.5 decades off, mostly too high, which only just passes, but is no better than guessing one value for all. The 16 free-energy barriers to a first reaction on metals were 26% off, mostly too low, which misses (rev-vdW-DF2 was 26% off, mostly too low, and misses). The 14 free-energy barriers to a layer's decomposition on metals were 51% off, mostly too high, which misses, and is no better than guessing one value for all (rev-vdW-DF2 was 50% off, and misses). The worst was four times too high, in a perfect layer that left its fragments no free site, and 3 more layers gave no value. The 10 chances that a precursor reacts at a collision were 4.2 decades off, too high in 8, which misses, and is no better than guessing one value for all (rev-vdW-DF2 was 4.0 decades off, too high in 8, and misses). About half of those references are our estimates from the dose that saturates a face, whereas the calculation is for its best site. The 12 chances that H₂ or CH₄ reacts at a collision with a metal were 1.6 decades off, too high in 12, which passes (rev-vdW-DF2 was 1.0 decades off, too high in 10, and passes). The 43 full layers' densities were 27% off, which misses. On metals the outcome was right for 42 of 43 molecules that react on heating, and 18 of 27 that leave whole, which misses. Another 5 of its slowest cases hadn't ended. No rate was checked for a precursor of Mo, Ru or Hf, on a native oxide, or for any precursor on a layer.", "In r²SCAN+rVV10, 39 bound states moved by 0.02 eV on average (1% of the binding), and by 0.2 eV at most. The tops of 34 fastest reactions moved by 0.11 eV (11% of the barrier): four were lower by 0.1 to 0.5 eV, and three were higher, the worst by 0.8 and 1.2 eV. Once a slower reaction's top fell by 0.5 eV, which made it the fastest. Both searches share their potentials and their rules for sites, so they can miss the same path.", "Outside the rates, energies are electronic ones, extrapolated to no smearing, with no zero-point, thermal or entropy terms and no spin–orbit coupling. They hold for this slab and coverage, and the slab's size wasn't varied for this case.", "The face is one ideal slab, without steps, defects or impurities other than any that its description names, and it carries one such molecule in each cell.", "These are calculated steps on ideal slabs, and no forecast of whether or where a film grows, even where the methods agree. A rule that we built on such steps called 22 of 50 published cases of selective deposition rightly (44%), where always saying “no selectivity” gets 25."], "binding": {"value": {"quantity": "adsorption energy, which is negative where it binds. With its sign turned it's the barrier to desorption, if none lies in the way of adsorption", "eV": {"r²SCAN+rVV10": -0.28, "HSE06-D3(BJ)": -0.36, "optB88-vdW": -0.39, "rev-vdW-DF2": -0.28, "ωB97M-V": -0.34, "r²SCAN+rVV10 in VASP": -0.29}, "agreement": "The slab's 5 methods with dispersion agree on the sign, and span 0.11 eV, or 39% of r²SCAN+rVV10's value."}, "relaxed_poses_above_the_lowest_in_r²SCAN+rVV10_eV": "0.00, 0.00, 0.01, 0.01, 0.01, 0.01. These are the relaxations' own energies, before any search for a lower magnetic state.", "held_by": "no bond or hydrogen bond, going by distances", "shortest_distances_Å": {"its B to the face's H": 2.61}, "states": {"the surface alone": {"bonded_neighbours_Å": {"H79": "Si55 1.49"}, "loewdin_charges_e": {"H79": -0.05, "mean of all atoms": 0.04}, "gap_eV": {"r²SCAN+rVV10": 2.07, "HSE06-D3(BJ)": 2.5}, "band_edges_from_the_vacuum_eV": {"r²SCAN+rVV10": {"highest_filled": -5.3, "lowest_empty": -3.23}, "HSE06-D3(BJ)": {"highest_filled": -5.52, "lowest_empty": -3.02}}, "dipole_e_Å": 0.0}, "the free molecule": {"bonded_neighbours_Å": {"B85": "Cl86 1.74, Cl87 1.74, Cl88 1.74", "Cl86": "B85 1.74", "Cl87": "B85 1.74"}, "loewdin_charges_e": {"B85": 0.2, "Cl86": 0.01, "Cl87": 0.01, "mean of all atoms": 0.06}, "homo_lumo_gap_eV": {"r²SCAN+rVV10": 5.6, "HSE06-D3(BJ)": 6.52}}, "the bound molecule": {"bonded_neighbours_Å": {"H79": "Si55 1.50", "B85": "Cl87 1.74, Cl86 1.74, Cl88 1.74", "Cl86": "B85 1.74", "Cl87": "B85 1.74"}, "loewdin_charges_e": {"H79": -0.07, "B85": 0.18, "Cl86": 0.02, "Cl87": 0.02, "mean of all atoms": 0.04}, "gap_eV": {"r²SCAN+rVV10": 2.07, "HSE06-D3(BJ)": 2.5}, "dipole_e_Å": -0.01}}, "vibrations": {"method": "r²SCAN+rVV10, harmonic, with imaginary wavenumbers written as negative", "moving_atoms": "BCl3", "zero_point_energy_less_the_reactants_eV": 0.01, "wavenumbers_per_cm": [945, 941, 468, 431, 254, 254, 51, 48, 41, 21, 19, 6]}, "positions_Å": "Si55 3.84 0.00 14.86; H79 3.83 0.92 16.04; B85 4.09 0.75 18.63; Cl86 5.82 0.54 18.50; Cl87 3.42 2.35 18.74; Cl88 3.05 -0.64 18.69"}, "reactions": [{"sort": "a swap of its Cl for the hydrogen of the face's Si–H", "equation": "Si–H* + BCl₃ → Si–Cl* + BHCl₂", "reacting_bonds": {"where_the_path's_search_began": "at a SiH bonded to three Si", "bonds_to_form": ["Si52–Cl86", "B85–H76"], "bonds_to_break": ["Si52–H76"], "bonds_free_to_break_or_stay": ["B85–Cl86"]}, "outcome": "One saddle was found on the path.", "values": [{"quantity": "barrier, from the bound molecule to the highest saddle", "eV": {"r²SCAN+rVV10": 1.01, "HSE06-D3(BJ)": 0.97, "optB88-vdW": 0.96, "rev-vdW-DF2": 0.92, "ωB97M-V": 1.09, "r²SCAN+rVV10 in VASP": 1.05}, "agreement": "The slab's 5 methods with dispersion span 0.17 eV, or 17% of r²SCAN+rVV10's value."}, {"quantity": "energy of the highest saddle, from the reactants apart", "eV": {"r²SCAN+rVV10": 0.74, "HSE06-D3(BJ)": 0.61, "optB88-vdW": 0.57, "rev-vdW-DF2": 0.64, "ωB97M-V": 0.75, "r²SCAN+rVV10 in VASP": 0.76}, "agreement": "The slab's 5 methods with dispersion agree on the sign, and span 0.18 eV, or 24% of r²SCAN+rVV10's value."}, {"quantity": "reaction energy with all the products on the surface, from the reactants apart", "eV": {"r²SCAN+rVV10": -0.41, "HSE06-D3(BJ)": -0.52, "optB88-vdW": -0.54, "rev-vdW-DF2": -0.41, "ωB97M-V": -0.51, "r²SCAN+rVV10 in VASP": -0.43}, "agreement": "The slab's 5 methods with dispersion agree on the sign, and span 0.13 eV, or 32% of r²SCAN+rVV10's value."}, {"quantity": "reaction energy with the by-product in the gas, from the reactants apart", "eV": {"r²SCAN+rVV10": -0.2, "HSE06-D3(BJ)": -0.26, "optB88-vdW": -0.25, "rev-vdW-DF2": -0.21, "ωB97M-V": -0.26, "r²SCAN+rVV10 in VASP": -0.2}, "agreement": "The slab's 5 methods with dispersion agree on the sign, and span 0.06 eV, or 30% of r²SCAN+rVV10's value."}, {"quantity": "desorption energy of the by-product, which includes the surface's relaxation afterwards, with no barrier searched for", "eV": {"r²SCAN+rVV10": 0.21, "HSE06-D3(BJ)": 0.26, "optB88-vdW": 0.28, "rev-vdW-DF2": 0.21, "ωB97M-V": 0.25, "r²SCAN+rVV10 in VASP": 0.22}, "agreement": "The slab's 5 methods with dispersion agree on the sign, and span 0.07 eV, or 33% of r²SCAN+rVV10's value."}], "states": [{"state": "the path's start", "is": "a minimum", "energy_eV": -0.28, "lengths_Å": {"Si52–Cl86": 4.07, "B85–H76": 2.59, "Si52–H76": 1.5, "B85–Cl86": 1.74}, "bonded_neighbours_Å": {"Si52": "H76 1.50, Si59 2.34, Si57 2.34, Si47 2.34", "H76": "Si52 1.50", "B85": "Cl88 1.74, Cl87 1.74, Cl86 1.74", "Cl86": "B85 1.74"}, "loewdin_charges_e": {"Si52": 0.15, "H76": -0.07, "B85": 0.18, "Cl86": 0.01, "mean of all atoms": 0.04}, "gap_eV": {"r²SCAN+rVV10": 2.07, "HSE06-D3(BJ)": 2.5}, "dipole_e_Å": -0.01}, {"state": "the saddle", "is": "a saddle", "energy_eV": 0.74, "lengths_Å": {"Si52–Cl86": 2.57, "B85–H76": 1.27, "Si52–H76": 1.98, "B85–Cl86": 1.92}, "angles_deg": {"H76–Si52–Cl86": 64, "B85–Cl86–Si52": 76, "Si52–H76–B85": 117, "Cl86–B85–H76": 100}, "imaginary_wavenumber_per_cm": 187, "bonded_neighbours_Å": {"Si52": "Si59 2.35, Si57 2.35, Si47 2.39, Cl86 2.57", "H76": "B85 1.27", "B85": "H76 1.27, Cl88 1.80, Cl87 1.80, Cl86 1.92", "Cl86": "B85 1.92, Si52 2.57"}, "loewdin_charges_e": {"Si52": 0.37, "H76": -0.02, "B85": 0.02, "Cl86": -0.07, "mean of all atoms": 0.04}, "gap_eV": {"r²SCAN+rVV10": 1.62, "HSE06-D3(BJ)": 2.07}, "dipole_e_Å": -0.51}, {"state": "the path's end", "is": "a minimum", "energy_eV": -0.41, "lengths_Å": {"Si52–Cl86": 2.1, "B85–H76": 1.18, "Si52–H76": 4.8, "B85–Cl86": 3.26}, "bonded_neighbours_Å": {"Si52": "Cl86 2.10, Si59 2.34, Si57 2.34, Si47 2.35", "H76": "B85 1.18", "B85": "H76 1.18, Cl88 1.74, Cl87 1.74", "Cl86": "Si52 2.10"}, "loewdin_charges_e": {"Si52": 0.36, "H76": 0.05, "B85": 0.12, "Cl86": -0.24, "mean of all atoms": 0.04}, "gap_eV": {"r²SCAN+rVV10": 2.07, "HSE06-D3(BJ)": 2.51}, "dipole_e_Å": -0.2}, {"state": "the surface after the step", "is": "a minimum", "lengths_Å": {"Si52–Cl86": 2.09}, "bonded_neighbours_Å": {"Si52": "Cl86 2.09, Si57 2.34, Si59 2.34, Si47 2.35", "Cl86": "Si52 2.09"}, "loewdin_charges_e": {"Si52": 0.37, "Cl86": -0.25, "mean of all atoms": 0.04}, "gap_eV": {"r²SCAN+rVV10": 2.07, "HSE06-D3(BJ)": 2.51}, "band_edges_from_the_vacuum_eV": {"r²SCAN+rVV10": {"highest_filled": -5.46, "lowest_empty": -3.39}, "HSE06-D3(BJ)": {"highest_filled": -5.7, "lowest_empty": -3.19}}, "dipole_e_Å": -0.12}, {"state": "the leaving gas", "is": "a molecule of BHCl₂", "lengths_Å": {"B85–H76": 1.18}, "bonded_neighbours_Å": {"H76": "B85 1.18", "B85": "H76 1.18, Cl88 1.74, Cl87 1.74"}, "loewdin_charges_e": {"H76": 0.07, "B85": 0.14, "mean of all atoms": 0.06}, "homo_lumo_gap_eV": {"r²SCAN+rVV10": 5.75, "HSE06-D3(BJ)": 6.67}}], "vibrations_at_its_top": {"method": "r²SCAN+rVV10, harmonic, with imaginary wavenumbers written as negative", "moving_atoms": "H2BCl3Si2", "zero_point_energy_less_the_reactants_eV": 0.03, "wavenumbers_per_cm": [2165, 1981, 1059, 961, 770, 677, 668, 622, 542, 445, 378, 358, 331, 285, 244, 224, 214, 178, 101, 91, 77, 50, 31, -180]}, "positions_Å": {"the saddle": "Si47 9.61 8.14 13.05; Si52 9.59 9.62 14.94; Si57 7.65 10.93 14.81; Si59 11.58 10.87 14.95; H76 10.41 8.17 16.02; B85 10.23 8.22 17.28; Cl86 8.75 9.43 17.36; Cl87 11.67 8.98 18.07; Cl88 9.76 6.61 17.93", "the surface after the step": "Si47 9.61 8.15 12.98; Si52 9.61 9.57 14.85; Si57 7.67 10.89 14.87; Si59 11.54 10.89 14.87; Cl86 9.61 8.45 16.61"}}, {"sort": "exchange of its Cl with the face's Si–H", "equation": "Si–H* + BCl₃ → Si–BCl₂* + HCl", "reacting_bonds": {"where_the_path's_search_began": "at a SiH bonded to three Si, with that group's own hydrogen", "bonds_to_form": ["H79–Cl87", "B85–Si55"], "bonds_to_break": ["Si55–H79"], "bonds_free_to_break_or_stay": ["B85–Cl87"]}, "outcome": "One saddle was found on the path.", "values": [{"quantity": "barrier, from the bound molecule to the highest saddle", "eV": {"r²SCAN+rVV10": 1.92, "HSE06-D3(BJ)": 1.91, "optB88-vdW": 1.92, "rev-vdW-DF2": 1.83, "ωB97M-V": 2.25, "r²SCAN+rVV10 in VASP": 1.93}, "agreement": "The slab's 5 methods with dispersion span 0.42 eV, or 22% of r²SCAN+rVV10's value."}, {"quantity": "energy of the highest saddle, from the reactants apart", "eV": {"r²SCAN+rVV10": 1.65, "HSE06-D3(BJ)": 1.54, "optB88-vdW": 1.54, "rev-vdW-DF2": 1.55, "ωB97M-V": 1.91, "r²SCAN+rVV10 in VASP": 1.64}, "agreement": "The slab's 5 methods with dispersion agree on the sign, and span 0.37 eV, or 22% of r²SCAN+rVV10's value."}, {"quantity": "reaction energy with all the products on the surface, from the reactants apart", "eV": {"r²SCAN+rVV10": 0.69, "HSE06-D3(BJ)": 0.51, "optB88-vdW": 0.55, "rev-vdW-DF2": 0.63, "ωB97M-V": 0.65, "r²SCAN+rVV10 in VASP": 0.67}, "agreement": "The slab's 5 methods with dispersion agree on the sign, and span 0.18 eV, or 26% of r²SCAN+rVV10's value."}, {"quantity": "reaction energy with the by-product in the gas, from the reactants apart", "eV": {"r²SCAN+rVV10": 0.84, "HSE06-D3(BJ)": 0.69, "optB88-vdW": 0.75, "rev-vdW-DF2": 0.79, "ωB97M-V": 0.81, "r²SCAN+rVV10 in VASP": 0.83}, "agreement": "The slab's 5 methods with dispersion agree on the sign, and span 0.15 eV, or 18% of r²SCAN+rVV10's value."}, {"quantity": "desorption energy of the by-product, which includes the surface's relaxation afterwards, with no barrier searched for", "eV": {"r²SCAN+rVV10": 0.15, "HSE06-D3(BJ)": 0.19, "optB88-vdW": 0.2, "rev-vdW-DF2": 0.15, "ωB97M-V": 0.16, "r²SCAN+rVV10 in VASP": 0.16}, "agreement": "The slab's 5 methods with dispersion agree on the sign, and span 0.05 eV, or 33% of r²SCAN+rVV10's value."}], "states": [{"state": "the saddle", "is": "a saddle", "energy_eV": 1.65, "lengths_Å": {"H79–Cl87": 1.56, "B85–Si55": 2.2, "Si55–H79": 1.99, "B85–Cl87": 2.33}, "angles_deg": {"Si55–H79–Cl87": 170, "B85–Cl87–H79": 38, "H79–Si55–B85": 40, "Cl87–B85–Si55": 102}, "imaginary_wavenumber_per_cm": 739, "bonded_neighbours_Å": {"Si55": "B85 2.20, Si54 2.35, Si50 2.36, Si37 2.42", "H79": "B85 1.45, Cl87 1.56", "B85": "H79 1.45, Cl86 1.75, Cl88 1.77, Cl87 2.33, Si55 2.20", "Cl87": "H79 1.56, B85 2.33"}, "loewdin_charges_e": {"Si55": 0.16, "H79": 0.21, "B85": -0.02, "Cl87": -0.2, "mean of all atoms": 0.04}, "gap_eV": {"r²SCAN+rVV10": 2.04, "HSE06-D3(BJ)": 2.47}, "dipole_e_Å": -0.32}, {"state": "the path's end", "is": "a minimum", "energy_eV": 0.69, "lengths_Å": {"H79–Cl87": 1.28, "B85–Si55": 2.02, "Si55–H79": 4.94, "B85–Cl87": 4.6}, "bonded_neighbours_Å": {"Si55": "B85 2.02, Si54 2.36, Si50 2.36, Si37 2.38", "H79": "Cl87 1.28", "B85": "Cl88 1.75, Cl86 1.76, Si55 2.02", "Cl87": "H79 1.28"}, "loewdin_charges_e": {"Si55": 0.12, "H79": 0.26, "B85": -0.01, "Cl87": -0.19, "mean of all atoms": 0.04}, "gap_eV": {"r²SCAN+rVV10": 1.93, "HSE06-D3(BJ)": 2.39}, "dipole_e_Å": -0.16}, {"state": "the surface after the step", "is": "a minimum", "lengths_Å": {"B85–Si55": 2.03}, "bonded_neighbours_Å": {"Si55": "B85 2.03, Si54 2.35, Si50 2.36, Si37 2.38", "B85": "Cl86 1.74, Cl88 1.76, Si55 2.03"}, "loewdin_charges_e": {"Si55": 0.12, "B85": 0.0, "mean of all atoms": 0.04}, "gap_eV": {"r²SCAN+rVV10": 1.98, "HSE06-D3(BJ)": 2.43}, "band_edges_from_the_vacuum_eV": {"r²SCAN+rVV10": {"highest_filled": -5.42, "lowest_empty": -3.44}, "HSE06-D3(BJ)": {"highest_filled": -5.66, "lowest_empty": -3.23}}, "dipole_e_Å": -0.09}]}], "other_sorts_that_were_searched": [{"sort": "scission of its B–Cl bond", "equation": "BCl₃ → BCl₂* + Cl*", "outcome": "The potential ranked it behind those above, so DFT didn't follow it."}], "rates": {"about": "Rates are by transition-state theory, from each named method's energies on r²SCAN+rVV10's structures, with a value for each temperature. The spread is the range of the methods' logarithms. rev-vdW-DF2 and optB88-vdW are close kin, so their agreement shows little. Gases are ideal, with their translation, rigid rotation, symmetry number and spin. Calculated vibrations are r²SCAN+rVV10's harmonic ones, of the whole molecule and of the surface's light atoms that it engages. A small imaginary one counts as real, and any under 50 cm⁻¹ is raised to that. Estimated vibrations come from a rule of ours, which turns a gas's rigid motions into soft vibrations and is fitted to calculated ones, so their prefactors are only typical ones. On 919 calculated states, most of them outside that fit, it misses the free energy's thermal part by 12% on average (about 13-fold in a rate at 280 °C), and by far more with bulky ligands, so it's shifted to match a like calculated state where there is one. Every site is taken to cover 0.2 nm², to match the calculated one, to ignore its neighbours and to trap each molecule that strikes it while it's empty. Desorption follows from that by detailed balance. “At once” marks a constant over kT/h, about 10¹³ s⁻¹, where this theory fails and no spread is given. A reaction's rate is how fast an unreacted site is converted for good, if that were its only reaction. A product can fall back until its by-product leaves, or until a further step uses it up, which is assumed to take a second. Only the time that a site spends unreacted is counted, so a rate can exceed that step's. The rate includes the wait for a molecule, so it can't exceed the collisions, and methods that all reach that limit may still differ on the barrier. Tunnelling, other conformers and a weakly bound molecule's free gliding are left out, so the spread isn't the whole error. These are single steps on an ideal face, and not rates of growth.", "celsius": [150, 250, 350, 450], "gas_pressure_Pa": 10, "log10_collisions_with_a_site_per_second": [4.4, 4.3, 4.3, 4.3], "the_whole_molecule": {"vibrations": "calculated", "entropy_of_adsorption_J_per_mol_K_at_250_C_and_1_bar": -138, "desorption": {"log10_rate_constant_per_second": {"r²SCAN+rVV10": ["at once", "at once", "at once", "at once"], "rev-vdW-DF2": ["at once", "at once", "at once", "at once"], "optB88-vdW": [12.0, 12.6, 13.0, "at once"], "HSE06-D3(BJ)": [12.3, 12.9, "at once", "at once"], "ωB97M-V": [12.6, "at once", "at once", "at once"]}}, "log10_share_of_sites_taken_if_it_did_not_react": {"r²SCAN+rVV10": [-8.9, -9.4, -9.6, -9.8], "rev-vdW-DF2": [-8.9, -9.3, -9.6, -9.8], "optB88-vdW": [-7.6, -8.3, -8.8, -9.1], "HSE06-D3(BJ)": [-7.9, -8.6, -9.0, -9.2], "ωB97M-V": [-8.2, -8.8, -9.2, -9.4], "spread": [1.3, 1.1, 0.8, 0.7]}}, "reactions": [{"equation": "Si–H* + BCl₃ → Si–Cl* + BHCl₂", "vibrations": "calculated", "over_its_transition_state_from_the_bound_molecule": {"log10_prefactor_per_second_at_250_C": 11.5, "arrhenius_activation_energy_eV_at_250_C": {"r²SCAN+rVV10": 1.02, "rev-vdW-DF2": 0.92, "optB88-vdW": 0.97, "HSE06-D3(BJ)": 0.98, "ωB97M-V": 1.09}, "log10_rate_constant_per_second": {"r²SCAN+rVV10": [-0.7, 1.6, 3.2, 4.4], "rev-vdW-DF2": [0.5, 2.6, 4.0, 5.0], "optB88-vdW": [0.0, 2.2, 3.7, 4.7], "HSE06-D3(BJ)": [-0.2, 2.0, 3.5, 4.6], "ωB97M-V": [-1.5, 0.9, 2.6, 3.8], "spread": [2.0, 1.7, 1.4, 1.2]}}, "log10_reverse_rate_constant_per_second": {"r²SCAN+rVV10": [-2.4, 0.2, 1.9, 3.1], "rev-vdW-DF2": [-1.2, 1.1, 2.7, 3.8], "optB88-vdW": [-1.9, 0.5, 2.2, 3.4], "HSE06-D3(BJ)": [-2.2, 0.3, 2.0, 3.2], "ωB97M-V": [-3.8, -1.0, 0.9, 2.3], "spread": [2.6, 2.1, 1.8, 1.5]}, "desorption_of_its_by_product": "at once", "log10_chance_that_a_colliding_molecule_reacts_before_it_leaves": {"r²SCAN+rVV10": [-14.0, -12.0, -10.7, -9.7], "rev-vdW-DF2": [-12.8, -11.1, -9.9, -9.0], "optB88-vdW": [-12.0, -10.5, -9.4, -8.6], "HSE06-D3(BJ)": [-12.5, -10.9, -9.7, -8.9], "ωB97M-V": [-14.1, -12.2, -10.8, -9.8], "spread": [2.1, 1.7, 1.4, 1.2]}, "log10_rate_per_site_per_second_if_it_were_the_only_reaction": {"r²SCAN+rVV10": [-9.6, -7.7, -6.4, -5.5], "rev-vdW-DF2": [-8.4, -6.8, -5.6, -4.8], "optB88-vdW": [-7.6, -6.1, -5.1, -4.3], "HSE06-D3(BJ)": [-8.1, -6.5, -5.4, -4.6], "ωB97M-V": [-9.8, -7.9, -6.5, -5.6], "spread": [2.2, 1.8, 1.4, 1.3]}}, {"equation": "Si–H* + BCl₃ → Si–BCl₂* + HCl", "vibrations": "calculated and estimated", "over_its_transition_state_from_the_bound_molecule": {"log10_prefactor_per_second_at_250_C": 11.5, "log10_rate_constant_per_second": {"r²SCAN+rVV10": [-10.9, -6.6, -3.7, -1.6], "rev-vdW-DF2": [-9.7, -5.7, -2.9, -0.9], "optB88-vdW": [-10.9, -6.6, -3.7, -1.6], "HSE06-D3(BJ)": [-10.7, -6.4, -3.6, -1.5], "ωB97M-V": [-14.7, -9.7, -6.3, -3.8], "spread": [5.0, 4.0, 3.4, 2.9]}}, "log10_rate_per_site_per_second_if_it_were_the_only_reaction": {"r²SCAN+rVV10": [-19.8, -16.0, -13.3, -11.4], "rev-vdW-DF2": [-18.6, -15.0, -12.5, -10.7], "optB88-vdW": [-18.5, -14.9, -12.4, -10.7], "HSE06-D3(BJ)": [-18.6, -15.0, -12.5, -10.7], "ωB97M-V": [-22.9, -18.5, -15.5, -13.3], "spread": [4.4, 3.6, 3.1, 2.6]}}]}, "run_times": ["relaxations with a learned potential, and not DFT, 2 runs (88 atoms): 2 to 29 s each on one shared H100.", "anneals by molecular dynamics, and relaxations with a learned potential, and not DFT, 3 runs (84 to 88 atoms): 32 to 70 s each on one shared H100.", "search for poses with the learned potential PET-MAD-S 1.6.0 and D3 (88 atoms): 851 s on 16 vCPUs (AMD EPYC).", "r²SCAN+rVV10 relaxation in our DFT code, with the learned potential PET-MAD choosing the steps, 13 runs (84 to 88 atoms): 36 to 462 s each on 16 vCPUs (AMD EPYC, Intel Xeon).", "r²SCAN+rVV10 single point in our DFT code, with a search for lower electronic states, 14 runs (84 to 88 atoms): 55 to 181 s each on 16 vCPUs (AMD EPYC, Intel Xeon).", "r²SCAN+rVV10 relaxation of a molecule in our DFT code, with the learned potential PET-MAD choosing the steps, 3 runs (2 to 4 atoms): 16 to 22 s each on 8 vCPUs (AMD EPYC, Intel Xeon).", "r²SCAN+rVV10 single point of a molecule in our DFT code, with a search for lower electronic states, 3 runs (2 to 4 atoms): 17 to 34 s each on 8 vCPUs (AMD EPYC, Intel Xeon).", "search for the step's paths with the learned potential PET-MAD and D3(BJ), 3 runs (88 atoms): 352 to 5,698 s each on 16 vCPUs (AMD EPYC, Intel Xeon).", "first guesses at the step's saddles with the learned potential PET-MAD and D3(BJ), 3 runs (88 atoms): 240 to 310 s each on 16 vCPUs (AMD EPYC).", "searches for saddles and their ends with a learned potential, and not DFT, 8 runs (88 atoms): 6 to 316 s each on one shared H100.", "checks of the proposed structures with the learned potential PET-MAD and D3(BJ), 2 runs (88 atoms): 57 to 58 s each on 8 vCPUs (AMD EPYC).", "r²SCAN+rVV10 search for saddles and their ends in our DFT code, with the learned potential PET-MAD choosing the steps, 2 runs (88 atoms): 499 to 635 s each on 32 vCPUs (AMD EPYC, Intel Xeon).", "rev-vdW-DF2 single point of a molecule in our DFT code, with a search for lower electronic states, 3 runs (2 to 4 atoms): 17 to 25 s each on 8 vCPUs (Intel Xeon).", "optB88-vdW single point of a molecule in our DFT code, with a search for lower electronic states, 3 runs (2 to 4 atoms): 17 to 24 s each on 8 vCPUs (Intel Xeon).", "HSE06-D3(BJ) single point of a molecule in our DFT code, with a search for lower electronic states, 3 runs (2 to 4 atoms): 17 to 29 s each on 8 vCPUs (Intel Xeon).", "ωB97M-V single point of a molecule in our DFT code, with a search for lower electronic states, 3 runs (2 to 4 atoms): 31 to 56 s each on 8 vCPUs (AMD EPYC, Intel Xeon).", "rev-vdW-DF2 single point in our DFT code, with a search for lower electronic states, 2 runs (84 to 88 atoms): 33 to 150 s each on 16 vCPUs (AMD EPYC, Intel Xeon).", "optB88-vdW single point in our DFT code, with a search for lower electronic states, 2 runs (84 to 88 atoms): 45 to 115 s each on 16 vCPUs (AMD EPYC, Intel Xeon).", "HSE06-D3(BJ) single point in our DFT code, with a search for lower electronic states, 2 runs (84 to 88 atoms): 248 to 553 s each on 16 vCPUs (AMD EPYC, Intel Xeon).", "ωB97M-V single point in our DFT code, with a search for lower electronic states, 2 runs (84 to 88 atoms): 1,146 to 3,301 s each on 16 vCPUs (AMD EPYC, Intel Xeon).", "rev-vdW-DF2 single points on 4 structures in our DFT code, with a search for lower electronic states, 2 runs (88 atoms): 200 to 676 s each on 16 vCPUs (AMD EPYC, Intel Xeon).", "optB88-vdW single points on 4 structures in our DFT code, with a search for lower electronic states, 2 runs (88 atoms): 396 to 429 s each on 16 vCPUs (Intel Xeon).", "HSE06-D3(BJ) single points on 4 structures in our DFT code, with a search for lower electronic states, 2 runs (88 atoms): 2,341 to 3,062 s each on 16 vCPUs (Intel Xeon).", "ωB97M-V single points on 4 structures in our DFT code, with a search for lower electronic states, 2 runs (88 atoms): 4,433 to 4,701 s each on 16 vCPUs (AMD EPYC).", "r²SCAN+rVV10 force constants by finite differences in our DFT code, 6 runs (84 to 88 atoms): 102 to 1,189 s each on 16 vCPUs (AMD EPYC, Intel Xeon).", "r²SCAN+rVV10 force constants by finite differences in our DFT code, 2 runs (4 atoms): 57 to 189 s each on 8 vCPUs (AMD EPYC, Intel Xeon)."]}